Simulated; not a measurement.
{"formula": "ZrGe2O6", "space_group": "C2/c", "property": "point defect", "of": {"defect": "F on O's site", "site": ["O", "8f", 0.1339, 0.492, 0.9538]}, "method": {"name": "HSE06 supercell at one k-point, with the atoms held where r²SCAN left them after a search in PBEsol, and corrected for its size", "program": "VASP 6.6.1, with our DFT code for the band gap and the permittivities, and pydefect 0.10.1 for the correction"}, "notes": ["The study in r²SCAN has these doubts. A charge more negative than −1 would be unusual for this defect, and isn't counted. Its last electrons may be trapped on the host's atoms beside it. Whether a charge more negative than −1 is stable isn't known, since that turns on an energy that this method can't give. The hybrid ran only on its structures, so a level beside a charge of −3 isn't settled here either.", "The remaining notes are on the crystal's structure and ground state.", "The gap in r²SCAN is typically 20 to 30% too narrow, by our tests."], "caution": "Some of these results are doubtful; see the notes after them.", "structure": {"cell": {"a": 10.239, "b": 9.358, "c": 5.659, "beta": 109.38}, "sites": [["Zr", "4e", 0, 0.1094, 0.25], ["Ge", "8f", 0.2014, 0.4182, 0.2507], ["O", "8f", 0.1159, 0.0618, 0.6303], ["O", "8f", 0.1339, 0.492, 0.9538], ["O", "8f", 0.1455, 0.2426, 0.23]], "relaxed_in": "r²SCAN", "starting_structure": "a calculated one from the Alexandria database"}, "values": {"host_band_gap_eV": 6.05, "stable_charges": [1, -1], "further_charges_may_be_stable": true, "transition_levels": [{"charges": "+1/-1", "above_valence_band_eV": 4.16, "below_conduction_band_eV": 1.89}]}, "ground_state": {"method": "r²SCAN", "program": "our DFT code", "energy_above_hull_meV_per_atom": 69, "magnetic_order": "none"}, "notes_on_the_results": {"notes": ["Charges from +1 to −3 were calculated, in a supercell of 72 atoms whose images lie 10.2 Å apart. There, at one mean-value k-point, away from Γ, VASP relaxed 24 defect structures with PBEsol, and then, with r²SCAN, the best at each charge that the defect held. A relaxation stops, often at its first step in the second functional, once it is predicted to gain under 4 meV more in the first or 8 meV in the second, and that gain is counted. One that runs out of steps may have up to 50 meV left. The size correction (after Kumagai and Oba) uses a static permittivity of 7.7 to 9.5 by axis. Of three sites it is on the one that is lowest at a charge of +1, by 0.01 and 0.46 eV in PBEsol. Its other charges were started only there, and on another site its levels may differ.", "VASP then ran HSE06 on five of the defect's structures and on the perfect cell, with the atoms held. Those are the states that were stable in r²SCAN or might become so, and the hybrid hasn't tested any other charge. The valence-band top is the perfect cell's highest level, moved by r²SCAN's step from its k-point to the true top, and the gap of 6.1 eV is HSE06's by our DFT code.", "As the Fermi level rises through the gap, the defect's charge seems to go from +1 to −1, then −3. (+1/−1) lies 4.16 eV above the valence-band top and 1.89 eV below the conduction-band bottom. It takes more than one electron at once (negative U), and there the charge 0 lies 0.94 eV higher. (−1/−3) isn't settled, and came out 5.09 eV above the valence-band top and 0.96 eV below the conduction-band bottom. It takes more than one electron at once, but there the charge −2 lies 0.06 eV higher, so near that a negative U isn't shown.", "Counting from the valence-band top, the study from r²SCAN's energies, in the same gap, has (+1/−1) at 3.99 eV; (−1/−3) at 5.06 eV. Not all of that study's levels are settled.", "At a charge of +1, it has 2 Ge at 1.80 to 2.17 Å, where O had 2 Ge at 1.74 Å, and lies 0.3 Å off the site. At a charge of −1, it has 1 Ge at 1.97 Å, 1 Zr at 2.21 Å and 1 O at 2.36 Å, where O had 2 Ge at 1.74 Å (of which 1 Ge is now 3.16 Å away), and lies 2.1 Å off the site, and 2 O atoms have moved 0.6 to 0.8 Å off their sites. At a charge of −3, it has 1 Zr at 2.02 Å and 1 Ge at 2.27 Å, where O had 2 Ge at 1.74 Å (of which 1 Ge is now 3.77 Å away), and lies 2.5 Å off the site, and one O atom has moved 1.0 Å away from the defect's site.", "At a charge of −1 and −3 at least one starting structure didn't settle, or rearranged the whole cell, and is left out.", "At a charge of −1 and −3 it has moved so far that it is really an interstitial beside a vacancy. Only the nearest neighbours are listed, so longer bonds may be left out.", "HSE06 often makes so wide a gap too narrow, by a few tenths of an eV or, in the widest, by over 2 eV, so levels may lie further from one edge or both than is given, and one just inside the true gap may be missed."], "on_the_method": {"known_error": "Twenty donors' levels were 0.13 eV from measured ones on average, but the eight deeper than 0.1 eV were 0.3 off and the worst 1.2."}}, "run_times": {"this_property": ["Our DFT code, r²SCAN single point (18 atoms, 36 k-points): 9 s on 4 vCPUs (AMD EPYC).", "Our DFT code, HSE06 single point with band energies (18 atoms, 24 k-points, bands at 1 k-point): 59 s on 16 vCPUs (AMD EPYC).", "Our DFT code, r²SCAN single point with band energies (18 atoms, 75 k-points, bands at 4 k-points): 16 s on 4 vCPUs (AMD EPYC).", "Our DFT code, r²SCAN DFPT Γ-point phonons, permittivity and Born charges with their ground state (18 atoms, 36 k-points, further k-points of its own for the field's response): 51 s on 16 vCPUs (AMD EPYC).", "pydefect, finite-size charge corrections, 30 runs: 2 to 3 s each on 4 vCPUs (AMD EPYC), summing to 78 s.", "Its runs, timed or not, include those on the perfect crystal, and the semilocal search for the defect's structures."]}}